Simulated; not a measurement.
{"film": "amorphous In–Ga–Zn oxide (In:Ga:Zn = 2:2:1)", "defect": "one added H", "method": "Plane-wave PAW DFT in VASP 6.6.1, with the potentials In_d, Ga_d_GW, Zn, O and H, at 450 eV, in a periodic amorphous cell of about 72 metal atoms, made self-consistent at the one k-point (¼, ¼, ¼). Each run begins with a rough one in PBEsol, which in a charged cell gives a BRMIX warning, as it starts from neutral atoms. Every run is a single point at a structure that r²SCAN relaxed in our DFT code, in a cell that a learned potential had quenched. A defect's structure is a minimum from a search about one site. It needn't be the lowest there, nor its charge the stable one. The cell has one defect for about 100 O, and a uniform background cancels any charge. Its O are matched to the perfect film's by the least movement, which also names any vacant site, and a distance from the defect is from the nearest of that site and its H. r²SCAN and LAK are meta-GGAs, and HSE06 is a screened hybrid. A shift is a core electron's binding energy, as XPS sees it, less its element's mean in the perfect cell. An initial-state shift has no hole, and is that of the depth of r²SCAN's 1s level, for the metals too. A shift with the hole comes from the cost in total energy of taking an electron from one atom's O 1s, In 3d, Ga 2p or Zn 2p shell and out of the cell, while the valence electrons relax, without spin, and the atoms and the other core electrons are held. That cost less the 1s level's depth is set against its mean over eight O, or two atoms of that metal, drawn at random from the perfect cell, and the difference is added to the initial-state shift. A defect's cell is aligned with the perfect one on the levels of the half of the atoms that lie furthest from the defect. The atoms described are any hydroxyl's O, the nearest metal to any H on metal and, where electrons are trapped, the nearby metal or pair of metals whose spheres gain most s electrons in r²SCAN. Beside an H, those must also match the metals that hold the electrons in our DFT code. If that leaves no O or no metal, the most changed one is added, which is that within 4 Å whose 1s level the defect moves most, up or down. In, Ga and Zn count as bonded to O within 2.65, 2.35 and 2.5 Å, and to H within 2.45, 2.2 and 2.25, and H to O within 1.3.", "film's_making": "The film is modelled by 8 cubic, periodic and stoichiometric cells of 168 atoms, with no surface and no hydrogen of their own. A learned potential cooled each from a melt, at 10 K/ps from 1,900 to 700 K, at no pressure. r²SCAN relaxed the cells to zero pressure, though a cube keeps a shear stress of about 1 GPa, and aged them: it put a vacancy (neutral, and +2) or a proton at each O, or a hydride beside each metal atom, relaxed, undid that and relaxed again, and kept any form that was over 0.04 eV lower with no O–O or metal–metal bond. A wider search can still find lower ones. A sputtered or ALD film isn't made so, and its structure may differ.", "known_errors": "An initial-state shift can have the wrong sign beside a defect: in our first 450 or so defects, r²SCAN's hole added 0.4 to 1.0 eV at a hydroxyl, and took 0.3 to 1.0 eV from a metal with trapped electrons, 0.2 ± 0.1 from a hydride's metal and 0.1 ± 0.2 from an O beside a vacancy. Beside a charged defect that was alone, with no free carriers, the shifts would be roughly 0.2 eV higher for each positive charge and lower for each negative one, which can be 100% of them, and that isn't added. The few drawn atoms leave the zero of the shifts with a hole unsure by about 0.04 eV, or 8% of a shift of 0.5 eV. In five defects' cells, a cutoff of 600 eV or four k-points moved r²SCAN's shifts by at most 0.01 eV, or 2% of their mean size. Between gases, such shifts were within about 5% of those of PySCF with all electrons, though each metal had only two or three gases. No larger cell was tried, and no second code has repeated a film.", "lab_check": "Against hydroxyls' measured O 1s shifts in eight crystalline hydroxides and oxyhydroxides, r²SCAN's were 14% (0.16 eV) off on average, mostly too small, which passes our bar of 25%. LAK's and HSE06's were 12% off. In amorphous InGaZnO₄, ZnGa₂O₄ and ZnAl₂O₄, seven separations of O 1s from a metal's line, less the same in that metal's own oxide, were 92% (0.23 eV) off in r²SCAN, which misses that bar, though the sources themselves scatter by 0.1 to 0.3 eV. The shifts of metal–metal bonds in GaSe and InSe had the right sign and were 33% too small, but are too few for a test. No shift at a vacancy or a hydride was checked.", "series": "XPS shifts: added H atoms in amorphous In–Ga–Zn oxide (In:Ga:Zn = 2:2:1)", "cell": {"name": "cell 8, site 118", "atoms_with_no_defect": "In28 Ga28 Zn14 O98", "side_Å": 12.98, "film's_density_g/cm³": 5.88}, "charge": "−1", "hydrogen_is": "H on metal", "atoms_within_4_Å_of_the_defect_or_described_below,_by_their_numbers_in_this_cell,_xyz_in_Å": "H 168: 0.00 0.00 0.00; Zn 59: 0.51 -0.38 -1.81; In 3: 0.62 1.54 0.99; In 25: 0.07 -1.82 1.00; O 118: 0.35 -0.07 2.42; O 91: 1.30 -1.96 -0.74; O 93: -1.13 0.59 -2.16; O 82: 1.15 2.10 -0.97; O 87: -1.86 -1.96 -0.24; O 111: -1.18 2.76 0.50; In 12: -0.80 2.63 -1.65; In 10: -2.73 -0.65 -1.73; O 94: 2.58 1.30 1.74; O 100: -2.54 0.27 2.21; O 90: -1.37 -2.10 2.62; O 70: 1.97 0.22 -3.06; O 149: 0.02 -2.02 -3.06; O 96: 3.72 0.00 -0.50; Ga 36: -1.18 -0.38 3.55; O 115: 1.81 -2.42 2.29; O 126: -3.68 0.86 -0.43; Zn 67: 3.24 -1.85 -0.84; In 2: -3.10 -1.83 1.42; In 8: -3.03 2.16 1.22; In 22: 2.34 -0.38 3.15; O 140: -0.15 -3.95 0.56", "about_this_form": ["This form came from a search for H on metal, which usually isn't the lowest at this charge: in r²SCAN a hydroxyl beside a metal–metal bond is often lower."], "atoms": [{"line": "O 1s of atom 118", "is": "the most changed O within 4 Å", "neighbours_(and_how_many_O_each_metal_has)": "Ga at 1.93 Å (6 O), In at 2.14 Å (6 O), In at 2.17 Å (5 O), In at 2.27 Å (6 O)", "from_the_defect_Å": 2.45, "in_the_perfect_film": "Ga at 1.97 Å (6 O), In at 2.10 Å (6 O), In at 2.16 Å (6 O), In at 2.25 Å (6 O)", "moved_from_there_Å": 0.31, "initial-state_shift_in_r²SCAN_eV": -0.32, "of_which_the_change_from_the_perfect_film_eV": -0.51, "shift_with_the_hole_eV": {"r²SCAN": -0.48, "LAK": -0.51, "HSE06": -0.5}}, {"line": "Zn 2p of atom 59", "is": "the nearest metal to an H on metal", "neighbours": "O at 1.94, 2.01, 2.06 and 2.13 Å; H at 1.91 Å; nearest metal Zn at 2.99 Å", "from_the_defect_Å": 1.91, "in_the_perfect_film": "O at 1.93, 1.97, 2.03, 2.24 and 2.30 Å; nearest metal Zn at 2.92 Å", "moved_from_there_Å": 0.23, "initial-state_shift_in_r²SCAN_eV": -0.18, "of_which_the_change_from_the_perfect_film_eV": 0.22, "shift_with_the_hole_eV": {"r²SCAN": -0.35, "LAK": -0.37, "HSE06": -0.43}}], "other_atoms_within_4_Å": {"columns": "the atom (and its neighbours), its distance from the defect in Å, its initial-state shift in r²SCAN, and the change in that from the perfect film, in eV", "rows": ["In 3 (5 O and 1 H, was 6 O) 1.93 -0.30 -0.15", "In 25 (6 O and 1 H, was 6 O) 2.08 -0.16 0.07", "O 91 (In2Zn2) 2.46 -0.25 -0.07", "O 93 (In2Zn2, was In3Zn) 2.51 -0.81 -0.12", "O 82 (In3) 2.58 -0.76 -0.13", "O 87 (In3Zn) 2.71 -0.13 0.02", "O 111 (In4) 3.04 0.33 0.04", "In 12 (6 O) 3.20 -0.53 -0.29", "In 10 (6 O, was 5 O) 3.30 -0.21 -0.17", "O 94 (In3Ga) 3.37 -0.45 0.08", "O 100 (In3Ga) 3.38 -0.43 -0.04", "O 90 (In2GaZn) 3.63 -0.32 -0.04", "O 70 (InGaZn2) 3.64 -0.06 0.19", "O 149 (InGaZn2) 3.67 -0.20 -0.09", "O 96 (Ga2Zn) 3.75 -0.36 0.03", "Ga 36 (6 O) 3.76 -0.53 -0.20", "O 115 (In3Ga) 3.79 0.39 -0.13", "O 126 (In3Zn) 3.80 -0.04 0.10", "Zn 67 (4 O) 3.82 -0.35 0.02", "In 2 (5 O, was 6 O) 3.87 0.19 0.00", "In 8 (6 O) 3.92 -0.13 0.04", "In 22 (6 O) 3.94 -0.09 -0.11", "O 140 (In2GaZn) 3.99 -0.21 -0.09"]}, "initial-state_shifts_in_r²SCAN_of_the_cell's_98_O": {"mean_change_from_the_perfect_film_of_the_15_within_4_Å_eV": -0.05, "greatest_eV": {"here": 0.81, "at_the_same_sites_in_the_perfect_film": 0.91}, "number_over_+0.8_eV": {"here": 1, "at_the_same_sites_in_the_perfect_film": 1}}, "rough_addition_to_the_shifts_beside_the_defect_if_it_were_alone,_with_no_background_or_free_carriers,_as_a_point_charge_in_the_film's_calculated_static_permittivity_eV": -0.21, "mean_seconds_for_one_hole_on_16_vCPUs,_with_the_last_two_starting_from_r²SCAN's_orbitals": {"the start in PBEsol": 287, "r²SCAN": 459, "LAK": 556, "HSE06": 2656}, "run_times": ["r²SCAN ground state, with core levels and field gradients, in VASP, 2 runs (168 to 169 atoms): 714 to 729 s each on 16 vCPUs (AMD EPYC).", "single points with a core hole in r²SCAN, then LAK, then HSE06, in VASP, 2 runs (169 atoms): 3,673 to 4,249 s each on 16 vCPUs (Intel Xeon).", "LAK ground state, with core levels and field gradients, in VASP (169 atoms): 1,181 s on 16 vCPUs (AMD EPYC).", "HSE06 ground state, with core levels and field gradients, in VASP (169 atoms): 3,157 s on 16 vCPUs (Intel Xeon)."]}